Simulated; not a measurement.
{"formula": "Si3P4", "space_group": "P-43m", "property": "Seebeck coefficient against doping and temperature", "of": {"carriers": "holes"}, "method": {"name": "Boltzmann equation at a constant relaxation time, on HSE06's bands with spin–orbit coupling, as our own script fitted them to its levels and r²SCAN's", "program": "The DFT code and BoltzTraP2 26.3.1", "known_error": "In our tests on 16 doped crystals with gaps under 1 eV in r²SCAN, it missed 66 measured coefficients by 20 μV/K in the median, and nine in ten by under 70."}, "notes": ["BoltzTraP2 interpolated the bands from 281 k-points that symmetry leaves distinct, and misses further points near the edges by about 1 meV.", "Each mass is that of one parabolic band with as many holes and the same conductivity or Seebeck coefficient. Those are of the holes alone, and count the undoped crystal's own among them.", "While one sign of carrier conducts, the coefficient depends on how the relaxation time changes with energy, and not on its length. The second set of values has scattering in proportion to the density of states, which in doped crystals missed measurements by more, nearly always falling short, and sometimes had the wrong sign.", "Doping only moves the Fermi level in the static crystal's bands, which is crude at 10²¹ per cm³. Phonon drag and polarons are left out, and whether the crystal can be so doped or so heated isn't calculated."], "caution": "Some of these results are doubtful; see the notes after them.", "values": {"net_doping_per_cm3": [1e+18, 1e+19, 1e+20, 1e+21], "seebeck_coefficient_microvolt_per_K": {"300 K": [630, 433, 248, 85], "600 K": [726, 528, 332, 150], "900 K": [587, 578, 384, 195]}, "seebeck_coefficient_with_scattering_by_density_of_states_microvolt_per_K": {"300 K": [472, 282, 141, 60], "600 K": [637, 441, 255, 105], "900 K": [148, 501, 318, 144]}, "conductivity_over_relaxation_time_1e18_per_ohm_m_s": {"300 K": [0.058, 0.58, 5.8, 54], "600 K": [0.055, 0.55, 5.5, 52], "900 K": [0.066, 0.52, 5.1, 49]}, "undoped_seebeck_coefficient_microvolt_per_K": {"600 K": 32, "900 K": 27}, "undoped_seebeck_coefficient_with_scattering_by_density_of_states_microvolt_per_K": {"600 K": -586, "900 K": -435}, "undoped_conductivity_over_relaxation_time_1e18_per_ohm_m_s": {"600 K": 0.00079, "900 K": 0.042}, "undoped_carriers_of_each_sign_per_cm3": {"600 K": 7000000000000000.0, "900 K": 3.9e+17}, "fermi_level_below_the_valence_band_top_eV": {"300 K": [-0.1, -0.04, 0.03, 0.14], "600 K": [-0.28, -0.16, -0.04, 0.12], "900 K": [-0.47, -0.31, -0.12, 0.08]}, "conductivity_mass_in_electron_masses": {"300 K": [0.48, 0.48, 0.48, 0.52], "600 K": [0.51, 0.51, 0.52, 0.54], "900 K": [0.55, 0.55, 0.55, 0.57]}, "seebeck_mass_in_electron_masses": {"300 K": [2.9, 2.9, 3.1, 3.0], "600 K": [3.0, 3.0, 3.0, 3.0], "900 K": [3.1, 3.1, 3.1, 3.1]}, "highest_power_factor_over_relaxation_time_1e10_W_per_m_K2_s": {"300 K": 47, "600 K": 120, "900 K": 190}, "doping_at_that_power_factor_per_cm3": {"300 K": 4e+20, "600 K": 1e+21, "900 K": 1e+21}, "seebeck_coefficient_at_that_power_factor_microvolt_per_K": {"300 K": 149, "600 K": 150, "900 K": 195}, "gap_of_these_bands_eV": 1.02}, "structure": {"cell": {"a": 5.083}, "sites": [["Si", "3c", 0, 0.5, 0.5], ["P", "4e", 0.2274, 0.2274, 0.2274]], "relaxed_in": "r²SCAN", "starting_structure": "a calculated one from the Alexandria database"}, "ground_state": {"method": "r²SCAN", "program": "dft", "energy_above_hull_meV_per_atom": 31, "magnetic_order": "none"}, "notes_on_the_results": {"notes": ["The bands are r²SCAN's, corrected by a fit to HSE06's own levels at 56 k-points. Near the edges the fit misses a point that is left out of it by about 1 meV, on average.", "The bands have a gap of 1.02 eV, against a gap of 0.60 eV in r²SCAN with spin–orbit coupling.", "Within 0.3 eV of their top, the valence bands have maxima at R (one valley, shared by 2 bands), at R (one valley, 0.02 eV lower), at a point near k = (0.14, 0.14, 0) (12 valleys, 0.05 eV lower) and at Γ (one valley, 0.11 eV lower). Here k is in the reciprocal axes of the conventional cell. Valleys with a barrier of under 15 meV between them count as one.", "The undoped crystal's own electrons and holes change the coefficient by 10 μV/K or more up to 10¹⁸ per cm³ at 900 K, and the second set's often at heavier doping and lower temperature too. Those values hang on the gap, and on giving electrons and holes the same relaxation time.", "The undoped values hang on the gap, and the coefficient above all on the assumption that electrons and holes have the same relaxation time. At 600 and 900 K the two sets disagree even in its sign, so the bands alone don't settle it. At 600 K they hold only for a perfect crystal, since a real one's defects can outnumber so few carriers. At 300 K the gap is too wide for the sums to give them.", "The highest power factor is sought among the dopings of 10¹⁷ to 10²¹ per cm³ that give the coefficient the carriers' own sign, and leave the Fermi level within 0.5 eV of the gap. At 600 and 900 K it is still rising at one of those limits.", "The remaining notes are on the crystal's structure and ground state.", "At its size, the gap in r²SCAN is typically 20 to 40% too narrow, by our tests, and can be under half the real one."]}, "run_times": {"this_property": ["r²SCAN+SOC single point with band energies, 3 runs (7 atoms, 128 k-points): from 9 s (bands at 8 k-points) to 12 s (bands at 28 k-points) on 4 vCPUs (AMD EPYC), summing to 30 s.", "r²SCAN+SOC single point with band energies, 2 runs (7 atoms, 128 k-points): 9 s (bands at 151 k-points) and 12 s (bands at 119 k-points) on 16 vCPUs (AMD EPYC).", "Gaussian-process model of a hybrid's correction to the bands, 3 runs: 2 s each on 4 vCPUs (AMD EPYC), summing to 6 s.", "HSE06+SOC single point with band energies, 2 runs (7 atoms, 54 k-points, light settings): 32 s (bands at 20 k-points) and 37 s (bands at 28 k-points) on 16 vCPUs (AMD EPYC).", "BoltzTraP2, band interpolation and Boltzmann transport (7 atoms, 16 bands, 281 irreducible k-points): 6 s on 4 vCPUs (AMD EPYC).", "BoltzTraP2, band interpolation and search for valleys (7 atoms, 16 bands, 281 irreducible k-points): 4 s on 4 vCPUs (AMD EPYC).", "Together these used 27 vCPU-minutes."]}}